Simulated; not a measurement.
{"formula": "Sc3Ga2Ge3", "space_group": "I4cm", "property": "Bader charges", "method": {"name": "r²SCAN, with Bader's analysis of the density", "program": "our DFT code", "known_error": "In our tests on over 100 crystals, our DFT code's and VASP's mean charges of an element differed by 0.01 e in the median, and by about 0.3 e at most, in perchlorates, where our DFT code's match a calculation with all the electrons."}, "notes": ["Sites are numbered by element in the order of the structure's list, and are given only where an element's atoms differ by 0.05 e or more.", "A Bader charge is not an oxidation state: in a salt it's usually smaller, and in an alloy it also counts how the atoms share the space.", "Our own script averages the atoms' charges, and gives any maximum of the density on a bond between two like atoms of a non-metal or metalloid to those atoms.", "Electrons between the atoms, as in an electride, count as an atom's unless the density has a maximum there."], "values": {"mean_charges_e": {"Sc": 1.49, "Ga": -0.42, "Ge": -1.21}, "charges_of_unlike_sites_e": {"Ge1": -1.43, "Ge2": -1.1}, "mean_basin_volumes_Å3": {"Sc": 11.6, "Ga": 19.3, "Ge": 24.1}}, "structure": {"cell": {"a": 7.483, "c": 10.403}, "sites": [["Sc", "4a", 0, 0, 0], ["Sc", "8c", 0.1594, 0.6594, 0.2344], ["Ga", "8c", 0.1404, 0.6404, 0.918], ["Ge", "4a", 0, 0, 0.2509], ["Ge", "8c", 0.1499, 0.6499, 0.5511]], "relaxed_in": "r²SCAN", "starting_structure": "a calculated one, made by putting other elements into a structure from the Materials Project or the Crystallography Open Database and relaxing it with the learned potential PET-OMat"}, "ground_state": {"method": "r²SCAN", "program": "our DFT code", "energy_above_hull_meV_per_atom": 35, "magnetic_order": "none"}, "run_times": {"this_property": ["Our DFT code, r²SCAN single point with Bader charges (16 atoms, 7×7×7 k-mesh): 1.9 min on 4 vCPUs (Intel Xeon)."]}}